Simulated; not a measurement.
{"formula": "VW8Mo4", "space_group": "R-3m", "property": "Bader charges", "method": {"name": "r²SCAN, with Bader's analysis of the density", "program": "our DFT code", "known_error": "In our tests on over 100 crystals, our DFT code's and VASP's mean charges of an element differed by 0.01 e in the median, and by about 0.3 e at most, in perchlorates, where our DFT code's match a calculation with all the electrons."}, "notes": ["Sites are numbered by element in the order of the structure's list, and are given only where an element's atoms differ by 0.05 e or more.", "A Bader charge is not an oxidation state: in a salt it's usually smaller, and in an alloy it also counts how the atoms share the space.", "Our own script averages the atoms' charges, and gives any maximum of the density on a bond between two like atoms of a non-metal or metalloid to those atoms.", "Electrons between the atoms, as in an electride, count as an atom's unless the density has a maximum there.", "The values leave out spin–orbit coupling."], "structure": {"cell": {"a": 4.455, "c": 35.44}, "sites": [["V", "3a", 0, 0, 0], ["W", "6c", 0, 0, 0.0761], ["W", "6c", 0, 0, 0.2311], ["W", "6c", 0, 0, 0.3083], ["W", "6c", 0, 0, 0.4612], ["Mo", "6c", 0, 0, 0.1537], ["Mo", "6c", 0, 0, 0.3838]], "relaxed_in": "r²SCAN", "starting_structure": "a calculated one from the Alexandria database"}, "values": {"mean_charges_e": {"V": 0.84, "W": -0.16, "Mo": 0.11}, "charges_of_unlike_sites_e": {"W1": -0.12, "W2": -0.14, "W3": -0.27, "W4": -0.1, "Mo1": 0.16, "Mo2": 0.05}, "mean_basin_volumes_Å3": {"V": 10.2, "W": 16.7, "Mo": 14.9}}, "ground_state": {"method": "r²SCAN", "program": "our DFT code", "energy_above_hull_meV_per_atom": 10, "magnetic_order": "none"}, "run_times": {"this_property": ["Our DFT code, r²SCAN single point with Bader charges (13 atoms, 578 k-points): 26 s on 16 vCPUs (AMD EPYC)."]}}